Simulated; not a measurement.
{"formula": "NiFeO(PO4)", "space_group": "Pnma", "property": "electronic permittivity and Born charges", "method": {"name": "HSE06 perturbation theory, with the ions held, on the structure from r²SCAN+U (U = 2.4 eV on Ni and 2.5 eV on Fe), in its magnetic order", "program": "dft", "known_error": "In our tests of HSE06 on 15 magnetic insulators, beside four in which it gave no value or didn't finish, the electronic permittivity was typically 6% from the measured one, and no crystal's mean error was much over 10%, except in two compounds of Eu, whose values were 20 and 51% too high."}, "notes": ["The indices and the reflectance, at normal incidence, hold well below the gap and above the vibrations, and the polarisability is by Clausius and Mossotti's relation. A single permittivity is a mean over directions, and the single index and the reflectance follow from the mean electronic permittivity. The principal indices are listed lowest first, and the birefringence is their spread.", "Tensors have x along a and y in the plane of a and b, and a Born tensor is that of the atom at its site's listed position, with a row for each direction of the field. An element's sites are numbered in the structure's order.", "The structure's stability wasn't tested in HSE06.", "The remaining notes are on the crystal's structure and ground state.", "In our tests on oxides, the gap in r²SCAN with a U missed measured ones by 0.5 eV on average, and was about as often too wide as too narrow.", "r²SCAN+U can choose the wrong magnetic order, or give one to a crystal that really has none."], "values": {"electronic_permittivity": 3.84, "refractive_index": 1.96, "principal_refractive_indices": [1.895, 1.906, 2.072], "birefringence": 0.178, "reflectance_below_the_gap": 0.105, "electronic_polarisability_Å3_per_formula_unit": 10.0, "electronic_permittivity_tensor": [[4.29, 0, 0], [0, 3.59, 0], [0, 0, 3.63]], "born_charges_e": [{"site": "Ni", "mean": 2.14, "tensor": [[1.81, 0.04, -0.03], [0.07, 2.29, 0.16], [0.16, 0.19, 2.32]]}, {"site": "Fe", "mean": 3.84, "tensor": [[4.69, 0, 0.25], [0, 3.49, 0], [0.32, 0, 3.35]]}, {"site": "P", "mean": 4.19, "tensor": [[4.24, 0, -0.04], [0, 4.25, 0], [0.41, 0, 4.09]]}, {"site": "O1", "mean": -1.93, "tensor": [[-2.26, 0, 1.25], [0, -1.09, 0], [1.15, 0, -2.44]]}, {"site": "O2", "mean": -1.97, "tensor": [[-2.51, 0, 0.86], [0, -1.54, 0], [0.62, 0, -1.87]]}, {"site": "O3", "mean": -2.28, "tensor": [[-3.57, 0, -0.09], [0, -1.69, 0], [-0.09, 0, -1.59]]}, {"site": "O4", "mean": -2.0, "tensor": [[-1.21, 0, -0.27], [-0.01, -2.85, -0.6], [-0.2, -0.67, -1.93]]}]}, "structure": {"cell": {"a": 7.203, "b": 6.402, "c": 7.507}, "sites": [["Ni", "4a", 0, 0, 0], ["Fe", "4c", 0.1426, 0.25, 0.2924], ["P", "4c", 0.3699, 0.25, 0.8567], ["O", "4c", 0.0421, 0.25, 0.5268], ["O", "4c", 0.1923, 0.25, 0.9725], ["O", "4c", 0.3976, 0.25, 0.3535], ["O", "8d", 0.1327, 0.5568, 0.235]], "relaxed_in": "r²SCAN+U (U = 2.4 eV on Ni and 2.5 eV on Fe)", "starting_structure": "a measured one from the Crystallography Open Database"}, "ground_state": {"method": "r²SCAN+U", "program": "dft", "energy_above_hull_meV_per_atom": 0, "magnetic_order": "antiferromagnetic"}, "run_times": {"this_property": ["HSE06 single point (32 atoms, 3×3×3 k-mesh, spin-polarised): 97 s on 16 vCPUs (AMD EPYC).", "HSE06 DFPT permittivity and Born charges with their ground state (32 atoms, 3×3×3 k-mesh, spin-polarised): 29 min on 32 vCPUs (AMD EPYC).", "Together these used 16 vCPU-hours."]}}